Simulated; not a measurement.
{"formula": "LaRh2GaSn", "space_group": "P4/nmm", "property": "plasma frequency and Fermi velocity", "method": {"name": "r²SCAN", "program": "The DFT code and BoltzTraP2 26.3.1", "known_error": "In our tests on 28 metals, its plasma frequencies missed the measured ones by 13% in the median and were mostly too high, most of all in the magnets Fe and FeSn, at 1.7 and 2.6 times the measured."}, "notes": ["BoltzTraP2 interpolated the bands from 252 irreducible k-points. The sums over the Fermi surface are at 300 K, without spin–orbit coupling. The plasma frequency is Drude's, unscreened. All electrons are taken to have one mean free path λ, which isn't calculated. Correlations that make electrons heavier are left out."], "values": {"plasma_frequency_eV": 3.54, "rms_fermi_velocity_1e5_m_per_s": 3.42, "resistivity_times_mean_free_path_1e-16_ohm_m2": 15.2, "lowest_plasma_frequency_eV": 2.67, "highest_plasma_frequency_eV": 3.91, "resistivity_times_mean_free_path_along_best_axis_1e-16_ohm_m2": 12.3, "resistivity_times_mean_free_path_along_worst_axis_1e-16_ohm_m2": 29.0}, "structure": {"origin_choice": 2, "cell": {"a": 4.446, "c": 10.32}, "sites": [["La", "2c", 0.25, 0.25, 0.2549], ["Rh", "2a", 0.75, 0.25, 0], ["Rh", "2c", 0.25, 0.25, 0.6094], ["Ga", "2b", 0.75, 0.25, 0.5], ["Sn", "2c", 0.25, 0.25, 0.8637]], "relaxed_in": "r²SCAN", "starting_structure": "a calculated one from the Open Quantum Materials Database"}, "ground_state": {"method": "r²SCAN", "program": "dft", "energy_above_hull_meV_per_atom": 33, "magnetic_order": "none"}, "notes_on_the_results": {"notes": ["The plasma frequency is 3.91 eV in the ab plane and 2.67 along c, with a root mean square of 3.54. On their own k-mesh, these sums have 0.84 states per eV and atom at the Fermi level.", "The resistivity times λ is 12.3 × 10⁻¹⁶ Ω m² in the ab plane and 29.0 along c, with a harmonic mean of 15.2."]}, "run_times": {"this_property": ["r²SCAN single point with band energies (10 atoms, 256 k-points, bands at 50 k-points): 16 s on 4 vCPUs (AMD EPYC).", "r²SCAN single point with band energies, 4 runs (10 atoms, 256 k-points): from 9 s (bands at 115 k-points) to 18 s (bands at 320 k-points) on 16 vCPUs (AMD EPYC), summing to 55 s.", "BoltzTraP2, band interpolation and Boltzmann transport, 3 runs (10 atoms, 9 bands): from 3 s (50 irreducible k-points) to 3 s (252 irreducible k-points) on 4 vCPUs (AMD EPYC), summing to 9 s.", "Together these used 16 vCPU-minutes."]}}